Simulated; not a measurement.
{"formula": "Ge", "space_group": "Fd-3m", "property": "point defect", "of": {"defect": "Al on Ge's site"}, "method": {"name": "HSE06 supercell at one k-point, with the atoms relaxed from where r²SCAN left them after a search in PBEsol, and corrected for its size, with r²SCAN's changes of energy in a larger supercell of 128 atoms", "program": "VASP 6.6.1, with our DFT code for the band gap and the permittivities, and pydefect 0.10.1 for the correction", "known_error": "Only two deep acceptors' levels were checked, which were 0.06 and 0.13 eV deeper than measured; those tests had no larger supercell and no relaxation in the hybrid. This method failed a later check on impurities in Ge, which was that check's only host with a gap under 1 eV. It missed 9 of 19 measured levels, and we allowed at most a fifth. With each missed one put at a band edge, it was off by 31% of the gap on average, and a guess of mid-gap by 24%. That leaves out 11 more, which it hadn't settled or hadn't been run for."}, "notes": ["Only the nearest neighbours are listed, so longer bonds may be left out.", "A shallow level's depth isn't the hybrid's own, since the model takes its mass and permittivity from the study in r²SCAN."], "caution": "Some of these results are doubtful; see the notes after them.", "structure": {"origin_choice": 2, "cell": {"a": 5.673}, "sites": [["Ge", "8a", 0.125, 0.125, 0.125]], "relaxed_in": "r²SCAN", "starting_structure": "a measured one from the Crystallography Open Database"}, "values": {"host_band_gap_eV": 0.77, "stable_charges": [0, -1], "transition_levels": [{"charges": "0/-1", "above_valence_band_eV": 0.01, "below_conduction_band_eV": 0.75, "kind": "shallow acceptor"}]}, "measured": ["Measured on Ge (diamond, Fd-3m): defect level above the valence band 0.0102 eV (for Al, acceptor, substitutional).", "Measured on Ge (Fd-3m): defect level above the valence band 0.011 eV (for Al, acceptor).", "Measured on Ge (Fd-3m): defect level above the valence band 0.01 eV (for Al, acceptor ionization energy).", "Measured on Ge (diamond, Fd-3m): defect level above the valence band 0.0102 eV (for Al, acceptor).", "Measured on Ge (Fd-3m): defect level above the valence band 0.01 eV (for Al, acceptor, substitutional).", "Measured on Ge (Fd-3m): defect level above the valence band 0.0102 eV (for Al, acceptor, ionization energy)."], "ground_state": {"method": "r²SCAN", "program": "our DFT code", "energy_above_hull_meV_per_atom": 0, "magnetic_order": "none"}, "notes_on_the_results": {"notes": ["Charges from +1 to −1 were calculated, in a supercell of 54 atoms whose images lie 12.0 Å apart. There, at one mean-value k-point, away from Γ, VASP relaxed six defect structures with PBEsol, and then, with r²SCAN, the best at each charge that the defect held. A relaxation stops, often at its first step in the second functional, once it is predicted to gain under 4 meV more in the first or 8 meV in the second, and that gain is counted. One that runs out of steps may have up to 50 meV left. The size correction (after Kumagai and Oba) uses a static permittivity of 17.5. Across a direct gap of only 0.37 eV that permittivity may be too large, and so the correction too small.", "VASP then relaxed the perfect cell and two of the defect's structures in HSE06, on the same lattice. The perfect cell's atoms hardly moved. The valence-band top is the perfect cell's highest level, moved by r²SCAN's step from its k-point to the true top, and the gap of 0.8 eV is HSE06's by our DFT code.", "With r²SCAN, VASP also relaxed the states that are stable or nearly so in a larger supercell, of 128 atoms whose images lie 16.0 Å apart, and corrected them likewise. That changed their energies by −0.02 eV at −1. HSE06 wasn't run in that cell, and its energies at those charges are given the same changes.", "As the Fermi level rises through the gap, the defect's charge goes from 0 to −1. (0/−1) is shallow: no deeper state of its hole was found, and a hydrogen-like model with a calculated band mass of 0.27 free-electron masses binds it by roughly 0.012 eV. No positive state was found to be stable in the gap.", "Counting from the valence-band top, the study from r²SCAN's energies, in the same gap, has (0/−1) shallow, about 0.012 eV from the valence-band top by a hydrogen-like model.", "At a charge of −1, it has 4 Ge at 2.43 Å, where Ge had 4 Ge at 2.46 Å.", "In HSE06 some of the charge is in a band at a charge of 0, so that state is left out.", "The defect's own relaxation in HSE06 gained 0.00 eV at −1.", "These further numbers aren't settled. A state at a charge of 0 isn't counted, since some of the charge is in a band. If it is counted, then by HSE06's own states, at 0 and −1, (0/−1) lies 0.09 eV above the valence-band top. The energy of so spread a hole depends on the cell. At its one k-point, the perfect crystal's highest filled level lies 0.22 eV below the valence-band top, and the hole gains up to 0.11 eV by exchange with itself.", "The remaining notes are on the crystal's structure and ground state.", "In r²SCAN, a gap as narrow as this crystal's is often half the real one, or less."]}, "run_times": {"this_property": ["Our DFT code, r²SCAN single point (2 atoms, 6×6×6 k-mesh): 4 s on 4 vCPUs (Intel Xeon).", "Our DFT code, HSE06 single point with band energies (2 atoms, 7×7×7 k-mesh, bands at 3 k-points): 10 s on 16 vCPUs (AMD EPYC).", "Our DFT code, r²SCAN single point with band energies (2 atoms, 7×7×7 k-mesh, bands at 4 k-points): 5 s on 4 vCPUs (Intel Xeon).", "Our DFT code, r²SCAN DFPT Γ-point phonons, permittivity and Born charges with their ground state (2 atoms, 9×9×9 k-mesh, 9×9×9 k-mesh for the density and further k-points of its own for the field's response): 20 s on 4 vCPUs (Intel Xeon).", "pydefect, finite-size charge corrections, 7 runs: 2 to 3 s each on 4 vCPUs (AMD EPYC), summing to 19 s.", "Its runs, timed or not, include those on the perfect crystal, and the semilocal search for the defect's structures."]}}